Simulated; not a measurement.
{"formula": "Al2SnCl8", "space_group": "C2/c", "property": "band gap", "method": {"name": "HSE06, without phonons or spin–orbit coupling, but for the values that name the coupling", "program": "dft"}, "notes": ["The change that spin–orbit coupling makes to the gap is from HSE06 made self-consistent with it.", "Coordinates of k are in the reciprocal axes of the conventional cell."], "structure": {"cell": {"a": 19.161, "b": 6.943, "c": 12.338, "beta": 132.13}, "sites": [["Al", "8f", 0.0977, 0.22, 0.1819], ["Sn", "4e", 0, 0.6074, 0.25], ["Cl", "8f", 0.0482, 0.3014, 0.4462], ["Cl", "8f", 0.1346, 0.2203, 0.0523], ["Cl", "8f", 0.1248, 0.0576, 0.7756], ["Cl", "8f", 0.1727, 0.4451, 0.3443]], "relaxed_in": "r²SCAN+rVV10", "starting_structure": "a calculated one from the Alexandria database"}, "values": {"band_gap_eV": 4.99, "gap_type": "indirect", "valence_top_at": "Γ", "conduction_bottom_at": "zone-boundary point k = (1, 0, 0)", "least_direct_gap_eV": 5.04, "least_direct_gap_at": "Γ", "band_gap_with_spin_orbit_eV": 4.87, "least_direct_gap_with_spin_orbit_eV": 4.92}, "ground_state": {"method": "r²SCAN+rVV10", "program": "dft", "energy_above_hull_meV_per_atom": 10, "band_gap_eV": 4.38, "band_gap_with_spin_orbit_eV": 4.25, "magnetic_order": "none"}, "notes_on_the_results": {"on_the_method": {"known_error": "In our tests on ten ionic halides to which it gave 4 to 6 eV, HSE06 was 1.1 to 2.6 eV narrower than the measured band gap."}}, "run_times": {"this_property": ["HSE06 single point with band energies (22 atoms, 12 k-points, bands at 5 k-points): 27 s on 16 vCPUs (AMD EPYC).", "HSE06 single point with band energies (22 atoms, 12 k-points, bands at 1 k-point): 21 s on 16 vCPUs (AMD EPYC).", "HSE06+SOC single point with band energies (22 atoms, 12 k-points, bands at 1 k-point): 1.7 min on 32 vCPUs (Intel Xeon).", "Together these used 66 vCPU-minutes."]}}